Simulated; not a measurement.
{"formula": "BaIrTeO6", "space_group": "P312", "property": "a calculation that gave no result", "of": {"calculation": "the phonons' Boltzmann equation", "settings": {"functional": "r2SCAN", "temperature": 300, "grain": 100}}, "method": {"name": "the phonons' Boltzmann equation, for the crystal as relaxed in r²SCAN", "program": "dft"}, "notes": ["The remaining notes are on the crystal's structure and ground state.", "The magnetic orders were compared without spin–orbit coupling, which is strong on Ir, and can change which is lowest.", "r²SCAN can choose the wrong magnetic order, or give one to a crystal that really has none."], "caution": "Some of these results are doubtful; see the notes after them.", "structure": {"cell": {"a": 5.282, "c": 5.788}, "sites": [["Ba", "1a", 0, 0, 0], ["Ir", "1d", "1/3", "2/3", 0.5], ["Te", "1f", "2/3", "1/3", 0.5], ["O", "6l", 0.3815, 0.0069, 0.6884]], "relaxed_in": "r²SCAN", "starting_structure": "a calculated one from the Alexandria database"}, "ground_state": {"method": "r²SCAN", "program": "dft", "energy_above_hull_meV_per_atom": 25, "magnetic_order": "ferromagnetic", "kind_of_order_is_decided_in_this_method": false}, "notes_on_the_results": {"notes": ["The conductivity isn't settled, since the fitted force constants miss the cubic forces by 35.5%, where the limit is 25%. That is a failure of the fit, which in a magnet or a metal can come of the electrons changing their state as the atoms move.", "The remaining notes are on the crystal's structure and ground state.", "The magnetic order is undecided, since an order that lay near or below parallel spins in rougher runs has no final run on this structure.", "A distortion to a lower symmetry strains the crystal by up to 0.9% and shifts atoms by up to 0.07 Å, which is averaged out in the structure that is given.", "Without a U, the gap in r²SCAN of a compound with moments on an open d shell can be several times too narrow."]}, "run_times": {"this_calculation": ["Drawing of randomly displaced supercells: 3 s on 4 vCPUs (AMD EPYC).", "r²SCAN single point, 44 runs (spin-polarised): from 2.5 min (108 atoms, 12 k-points) to 27 min (180 atoms, 24 k-points) on 16 vCPUs, summing to 5.7 h.", "PBEsol+U single point, 2 runs (36 atoms, 18 k-points, spin-polarised): 43 to 48 s each on 4 vCPUs (AMD EPYC).", "PBEsol+U single point, 2 runs (spin-polarised): 20 s (18 atoms, 147 k-points) and 62 s (36 atoms, 96 k-points) on 16 vCPUs (AMD EPYC).", "PBEsol+U search for the lowest filling of the orbitals (36 atoms, 9 k-points, spin-polarised, light settings): 3.5 min on 4 vCPUs (AMD EPYC).", "PBEsol+U relaxation, 2 runs (36 atoms, spin-polarised): 59 s (75 k-points, 2 steps) and 1.9 min (45 k-points, 11 steps) on 16 vCPUs (AMD EPYC).", "PBEsol+U single point with band energies, 3 runs (18 atoms, 147 k-points, spin-polarised): from 23 s (bands at 17 k-points) to 42 s (bands at 145 k-points) on 16 vCPUs (AMD EPYC), summing to 91 s.", "PBEsol+U DFPT permittivity and Born charges with their ground state (18 atoms, 147 k-points, further k-points of its own for the field's response, spin-polarised): 2.0 min on 16 vCPUs (AMD EPYC).", "phono3py, harmonic phonons, after a fit of force constants to given forces (9 atoms, 1,089 q-points): 39 s on 16 vCPUs (AMD EPYC).", "Together these used 93 vCPU-hours."]}}